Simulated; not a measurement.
{"formula": "Zr2CTe", "space_group": "R3m", "property": "plasma frequency and Fermi velocity", "method": {"name": "r²SCAN", "program": "The DFT code and BoltzTraP2 26.3.1", "known_error": "In our tests on 28 metals, its plasma frequencies missed the measured ones by 13% in the median and were mostly too high, most of all in the magnets Fe and FeSn, at 1.7 and 2.6 times the measured."}, "notes": ["BoltzTraP2 interpolated the bands from 826 irreducible k-points. The sums over the Fermi surface are at 300 K, without spin–orbit coupling. The plasma frequency is Drude's, unscreened. All electrons are taken to have one mean free path λ, which isn't calculated. Correlations that make electrons heavier are left out."], "caution": "The crystal's structure or ground state is in some doubt; see the notes after the results.", "values": {"plasma_frequency_eV": 2.68, "rms_fermi_velocity_1e5_m_per_s": 5.25, "resistivity_times_mean_free_path_1e-16_ohm_m2": 36.6, "lowest_plasma_frequency_eV": 2.25, "highest_plasma_frequency_eV": 2.87, "resistivity_times_mean_free_path_along_best_axis_1e-16_ohm_m2": 31.8, "resistivity_times_mean_free_path_along_worst_axis_1e-16_ohm_m2": 52.5}, "structure": {"cell": {"a": 3.547, "c": 20.045}, "sites": [["Zr", "3a", 0, 0, 0], ["Zr", "3a", 0, 0, 0.2146], ["C", "3a", 0, 0, 0.6037], ["Te", "3a", 0, 0, 0.7728]], "relaxed_in": "r²SCAN", "starting_structure": "a calculated one from the Alexandria database"}, "ground_state": {"method": "r²SCAN", "program": "dft", "energy_above_hull_meV_per_atom": 19, "magnetic_order": "none"}, "notes_on_the_results": {"notes": ["The plasma frequency is 2.87 eV in the ab plane and 2.25 along c, with a root mean square of 2.68. On their own k-mesh, these sums have 0.18 states per eV and atom at the Fermi level.", "The resistivity times λ is 31.8 × 10⁻¹⁶ Ω m² in the ab plane and 52.5 along c, with a harmonic mean of 36.6.", "The remaining notes are on the crystal's structure and ground state.", "The crystal lies 19 meV per atom above another structure of this formula, one built by analogy with a form of Zr₂CS, in space group P6_3/mmc."]}, "run_times": {"this_property": ["r²SCAN single point with band energies, 4 runs (4 atoms, 722 k-points): from 13 s (bands at 132 k-points) to 21 s (bands at 320 k-points) on 4 vCPUs (AMD EPYC), summing to 72 s.", "r²SCAN single point with band energies (4 atoms, 722 k-points, bands at 826 k-points): 12 s on 16 vCPUs (AMD EPYC).", "BoltzTraP2, band interpolation and Boltzmann transport, 3 runs (4 atoms, 2 bands): from 5 s (319 irreducible k-points) to 8 s (826 irreducible k-points) on 4 vCPUs (AMD EPYC), summing to 19 s.", "Together these used 9.3 vCPU-minutes."]}}